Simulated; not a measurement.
{"material": "amorphous Si₀.₉Hf₀.₁O₂ on GaP", "family": "amorphous insulators on silicon, germanium and other cubic channels", "design": {"channel": "GaP", "host": "Si", "guest": "Hf", "share": 0.1, "nitrogen": 0}, "what": "one periodic stack of amorphous Si₀.₉Hf₀.₁O₂ and GaP(001), with two interfaces", "formula": "Ga48Hf4O100P40Si40", "method": "A stack is periodic, with two abrupt interfaces on GaP(001), and has no native oxide, interlayer, hydrogen or fixed charge. Both of the channel's faces end in Ga. The insulator has just enough extra anions to take the electrons of the faces' cut bonds. The insulator was melted and quenched between the faces by the learned potential PET-MAD, with every mass set to 25 u, under restraints that keep the channel whole, its back bonds free of anions, the anions apart and the film unpolarised. Then r²SCAN relaxed it for up to about eight steps at one k-point, with the channel's inner planes held, and lined up the two sides by the potentials at their atoms. The insulator's edges are medians over 6 cells of the glass alone, which PET-MAD quenched and r²SCAN relaxed. They are from PBE0 with 1/ε∞ of exact exchange, in one snapshot of PET-MAD's zero-point and 300 K vibrations. The channel's edges are HSE06's at r²SCAN's lattice, with the valence edge raised as spin–orbit coupling raises r²SCAN's. The code is our DFT code, but for the channel's lattice and spin–orbit shift and the glass's ε∞, which are VASP's.", "check_against_measurements": {"summary": "This method failed its check, against internal photoemission from one group on 12 channels and photoemission from seven groups on silicon. Between channels, a change in the insulator's conduction edge over the channel's valence edge was 0.68 eV off (root mean square), where 0.5 was allowed and predicting no change gives 0.70. A change of insulator was 0.69 eV off for electrons, against 0.64, and 0.87 for holes, against 0.92. Without silica, both were about twice as far off as predicting no change. Against internal photoemission, the conduction edges of insulators other than silica lay 0.5 eV too low on silicon, on average, and 0.5 eV too high on germanium. Barriers for holes were 0.7 eV too high on average, and Al₂O₃'s and HfO₂'s on silicon 0.9 to 2.3 eV too high. Nine of the alloy channels weren't compared, SiGe among them. The channel's gap, which the barrier for electrons subtracts, is unchecked, as are the density, the permittivity and the bonds.", "properties": {}}, "caveats": ["The potential feels no long-range field, and it sets where the ions near the interface end up, and so the interface's dipole. Melting eight pairs again in r²SCAN moved their mean barriers by up to 0.7 eV, and the standard errors leave that out.", "A stack has a gap if r²SCAN gives it over 0.3 eV at its one k-point. The others are averaged in, and the mean is unsound if they are the majority.", "By our own rule, a cell is partly crystallised if its cations' strongest Bragg peak is over half a perfect crystal's. Glassy ones have 0.15 to 0.4 of it, and some lie between.", "The hybrid's gaps of these glasses can miss those of real films by about 2 eV either way. Silica's is 9.9 eV against a measured 8.9 (Afanas'ev and Stesmans, 2000)."], "this_stack": {"electron_barrier_ev": 1.296, "hole_barrier_ev": 5.599, "r2scan_gap_at_one_k_point_ev": 1.489}, "mean_of_all_stacks": {"electron_barrier_ev": 2.762, "hole_barrier_ev": 4.133, "percent_with_a_gap": 100.0}, "partly_crystallised": false, "strongest_bragg_peak_of_the_cations": 0.225, "mean_atom_of_the_channel_faces": {"bonds_to_insulator_anions": 1.938, "bonds_to_insulator_cations": 0.0, "bonds_along_the_face": 0.0, "share_with_under_four_bonds": 0.25}, "largest_force_left_ev_angstrom": 0.112, "quench_ps": 13.8, "structure_from_learned_potential": {"lattice_angstrom": [[10.9, 0.0, 0.0], [0.0, 10.9, 0.0], [0.0, 0.0, 32.62]], "sites_fractional": [["Ga", 0.9761, 0.9843, 0.4128], ["Ga", 0.2598, 0.2776, 0.4227], ["Ga", 0.9776, 0.4651, 0.406], ["Ga", 0.2513, 0.789, 0.4288], ["Ga", 0.4934, 0.9766, 0.4183], ["Ga", 0.7584, 0.2573, 0.4232], ["Ga", 0.4602, 0.5007, 0.4174], ["Ga", 0.7703, 0.76, 0.4233], ["P", 0.1328, 0.3696, 0.3731], ["P", 0.37, 0.1242, 0.3818], ["P", 0.1248, 0.8763, 0.3763], ["P", 0.3666, 0.6411, 0.3753], ["P", 0.6222, 0.3805, 0.3836], ["P", 0.862, 0.1259, 0.3751], ["P", 0.6333, 0.8664, 0.3769], ["P", 0.875, 0.6257, 0.377], ["Ga", 0.9964, 0.2436, 0.3337], ["Ga", 0.2505, 0.0027, 0.336], ["Ga", 0.0038, 0.7497, 0.3346], ["Ga", 0.2574, 0.5073, 0.3338], ["Ga", 0.4988, 0.2491, 0.3385], ["Ga", 0.7447, 0.9963, 0.3339], ["Ga", 0.5037, 0.7477, 0.335], ["Ga", 0.7446, 0.4975, 0.3359], ["P", 0.125, 0.125, 0.2924], ["P", 0.375, 0.375, 0.2924], ["P", 0.125, 0.625, 0.2924], ["P", 0.375, 0.875, 0.2924], ["P", 0.625, 0.125, 0.2924], ["P", 0.875, 0.375, 0.2924], ["P", 0.625, 0.625, 0.2924], ["P", 0.875, 0.875, 0.2924], ["Ga", 0.0, 0.0, 0.2506], ["Ga", 0.25, 0.25, 0.2506], ["Ga", 0.0, 0.5, 0.2506], ["Ga", 0.25, 0.75, 0.2506], ["Ga", 0.5, 0.0, 0.2506], ["Ga", 0.75, 0.25, 0.2506], ["Ga", 0.5, 0.5, 0.2506], ["Ga", 0.75, 0.75, 0.2506], ["P", 0.125, 0.375, 0.2088], ["P", 0.375, 0.125, 0.2088], ["P", 0.125, 0.875, 0.2088], ["P", 0.375, 0.625, 0.2088], ["P", 0.625, 0.375, 0.2088], ["P", 0.875, 0.125, 0.2088], ["P", 0.625, 0.875, 0.2088], ["P", 0.875, 0.625, 0.2088], ["Ga", 0.0, 0.25, 0.1671], ["Ga", 0.25, 0.0, 0.1671], ["Ga", 0.0, 0.75, 0.1671], ["Ga", 0.25, 0.5, 0.1671], ["Ga", 0.5, 0.25, 0.1671], ["Ga", 0.75, 0.0, 0.1671], ["Ga", 0.5, 0.75, 0.1671], ["Ga", 0.75, 0.5, 0.1671], ["P", 0.125, 0.125, 0.1253], ["P", 0.375, 0.375, 0.1253], ["P", 0.125, 0.625, 0.1253], ["P", 0.375, 0.875, 0.1253], ["P", 0.625, 0.125, 0.1253], ["P", 0.875, 0.375, 0.1253], ["P", 0.625, 0.625, 0.1253], ["P", 0.875, 0.875, 0.1253], ["Ga", 0.0032, 0.0045, 0.0822], ["Ga", 0.2409, 0.255, 0.0796], ["Ga", 0.001, 0.4977, 0.0827], ["Ga", 0.2549, 0.7455, 0.0862], ["Ga", 0.5042, 0.9948, 0.0826], ["Ga", 0.7615, 0.243, 0.0848], ["Ga", 0.5004, 0.4955, 0.0858], ["Ga", 0.7509, 0.7513, 0.0837], ["P", 0.1222, 0.3884, 0.0375], ["P", 0.3863, 0.1289, 0.0383], ["P", 0.1391, 0.8744, 0.0437], ["P", 0.3668, 0.6127, 0.0459], ["P", 0.6311, 0.3696, 0.0496], ["P", 0.8897, 0.1339, 0.0381], ["P", 0.6243, 0.8608, 0.0383], ["P", 0.8765, 0.6311, 0.0427], ["Ga", 0.9724, 0.3098, 0.991], ["Ga", 0.3085, 0.9529, 0.0099], ["Ga", 0.0154, 0.7466, 0.0028], ["Ga", 0.2382, 0.5507, 0.9876], ["Ga", 0.5414, 0.2411, 0.0012], ["Ga", 0.7319, 0.0257, 0.009], ["Ga", 0.4972, 0.7017, 0.9995], ["Ga", 0.7471, 0.4956, 0.0076], ["Hf", 0.8183, 0.1804, 0.8863], ["O", 0.7642, 0.2107, 0.4794], ["O", 0.6942, 0.6456, 0.4562], ["O", 0.1096, 0.3878, 0.6828], ["O", 0.1131, 0.8996, 0.5431], ["O", 0.8752, 0.4814, 0.7511], ["O", 0.6295, 0.1026, 0.7769], ["O", 0.9372, 0.9879, 0.6072], ["Si", 0.6283, 0.9628, 0.7566], ["O", 0.2224, 0.0489, 0.8927], ["O", 0.645, 0.5569, 0.7575], ["Si", 0.9133, 0.3838, 0.7862], ["O", 0.7222, 0.8879, 0.5863], ["Si", 0.188, 0.9063, 0.8876], ["O", 0.3974, 0.5959, 0.958], ["O", 0.096, 0.4792, 0.887], ["O", 0.8716, 0.0369, 0.9194], ["Hf", 0.3641, 0.8792, 0.7989], ["Si", 0.7979, 0.815, 0.8116], ["Si", 0.7497, 0.7781, 0.5535], ["Si", 0.2915, 0.6289, 0.6866], ["O", 0.7556, 0.3527, 0.8879], ["O", 0.2388, 0.6319, 0.4533], ["O", 0.4692, 0.604, 0.4795], ["Si", 0.6644, 0.4637, 0.8765], ["Si", 0.999, 0.1059, 0.5858], ["O", 0.1778, 0.8793, 0.8363], ["O", 0.82, 0.6988, 0.7213], ["O", 0.9804, 0.1053, 0.5362], ["O", 0.4107, 0.8523, 0.9742], ["O", 0.8371, 0.8179, 0.6531], ["Si", 0.233, 0.8721, 0.5157], ["Si", 0.5587, 0.5553, 0.6532], ["Si", 0.1625, 0.8391, 0.729], ["O", 0.2155, 0.4179, 0.9553], ["Si", 0.6958, 0.7469, 0.8915], ["O", 0.9348, 0.8661, 0.8225], ["O", 0.6386, 0.978, 0.7078], ["O", 0.9492, 0.462, 0.8262], ["O", 0.3002, 0.7354, 0.523], ["O", 0.0556, 0.8754, 0.9066], ["O", 0.8789, 0.7861, 0.5306], ["O", 0.9323, 0.2303, 0.6029], ["Si", 0.0614, 0.5033, 0.6525], ["Si", 0.6896, 0.525, 0.575], ["O", 0.5552, 0.4299, 0.6806], ["Hf", 0.9686, 0.2393, 0.489], ["Si", 0.302, 0.5641, 0.7805], ["Si", 0.4982, 0.3139, 0.7023], ["O", 0.2733, 0.2643, 0.6381], ["O", 0.0731, 0.9383, 0.7069], ["O", 0.8967, 0.8589, 0.4433], ["O", 0.1597, 0.2926, 0.477], ["Hf", 0.9657, 0.9254, 0.5034], ["O", 0.7187, 0.6027, 0.8823], ["Si", 0.5146, 0.0661, 0.8716], ["Si", 0.4167, 0.1039, 0.531], ["O", 0.2924, 0.4796, 0.5154], ["Si", 0.4419, 0.8629, 0.9245], ["O", 0.337, 0.702, 0.796], ["O", 0.6422, 0.1273, 0.9779], ["O", 0.2132, 0.3003, 0.5586], ["O", 0.6559, 0.1107, 0.8693], ["O", 0.4834, 0.003, 0.916], ["O", 0.0993, 0.7701, 0.7678], ["O", 0.3728, 0.3824, 0.4418], ["Si", 0.8082, 0.9349, 0.6229], ["Si", 0.5028, 0.4904, 0.9508], ["O", 0.5605, 0.7751, 0.9131], ["O", 0.1913, 0.5066, 0.808], ["O", 0.1413, 0.1068, 0.5998], ["O", 0.6276, 0.7566, 0.5248], ["O", 0.9516, 0.1693, 0.844], ["Si", 0.0533, 0.1766, 0.8082], ["O", 0.9548, 0.3599, 0.5346], ["Si", 0.1282, 0.053, 0.7336], ["O", 0.4623, 0.959, 0.8403], ["O", 0.7802, 0.9894, 0.506], ["O", 0.8352, 0.3919, 0.9774], ["Si", 0.1337, 0.3692, 0.9191], ["O", 0.6456, 0.5192, 0.5274], ["Si", 0.9239, 0.367, 0.5827], ["O", 0.019, 0.2849, 0.9353], ["O", 0.1878, 0.5863, 0.6541], ["O", 0.1588, 0.8703, 0.4715], ["Si", 0.678, 0.0826, 0.4906], ["Si", 0.0633, 0.7954, 0.8163], ["Si", 0.7888, 0.6025, 0.7563], ["O", 0.474, 0.3583, 0.9689], ["O", 0.9429, 0.5892, 0.6656], ["O", 0.7924, 0.2912, 0.7892], ["O", 0.7397, 0.0555, 0.6438], ["O", 0.7477, 0.8969, 0.7745], ["O", 0.3391, 0.9808, 0.5198], ["O", 0.5763, 0.325, 0.7519], ["Si", 0.2654, 0.3326, 0.5124], ["Si", 0.0777, 0.5253, 0.8412], ["O", 0.6862, 0.624, 0.6642], ["Si", 0.6724, 0.1026, 0.6838], ["O", 0.6986, 0.8214, 0.848], ["O", 0.5045, 0.8875, 0.7634], ["O", 0.1733, 0.1676, 0.7083], ["O", 0.1265, 0.6647, 0.9737], ["Si", 0.2672, 0.1708, 0.8677], ["O", 0.5642, 0.0945, 0.5242], ["O", 0.0318, 0.2979, 0.7794], ["O", 0.3982, 0.8612, 0.4408], ["O", 0.2767, 0.5614, 0.7312], ["O", 0.3521, 0.3206, 0.709], ["O", 0.4233, 0.4789, 0.7861], ["O", 0.0595, 0.6725, 0.8423], ["O", 0.9076, 0.3519, 0.4401], ["O", 0.8158, 0.6726, 0.7988], ["O", 0.8144, 0.7988, 0.9155], ["O", 0.9344, 0.877, 0.9773], ["Si", 0.9195, 0.899, 0.929], ["O", 0.784, 0.4178, 0.5891], ["O", 0.2439, 0.956, 0.7522], ["O", 0.2253, 0.2888, 0.8908], ["O", 0.31, 0.8304, 0.9019], ["O", 0.0241, 0.4502, 0.6084], ["O", 0.4154, 0.1756, 0.8631], ["O", 0.3809, 0.1358, 0.5792], ["O", 0.5399, 0.4696, 0.9031], ["Si", 0.2537, 0.2006, 0.593], ["O", 0.7564, 0.1898, 0.715], ["Si", 0.2226, 0.2891, 0.6834], ["O", 0.4295, 0.6237, 0.6674], ["O", 0.5674, 0.5201, 0.6053], ["Si", 0.3191, 0.6136, 0.494], ["Si", 0.8234, 0.6813, 0.6716], ["Si", 0.61, 0.6344, 0.4964], ["O", 0.2545, 0.7702, 0.6994], ["O", 0.6245, 0.4404, 0.828], ["O", 0.611, 0.0664, 0.4465], ["O", 0.3717, 0.2276, 0.506], ["O", 0.6132, 0.572, 0.977], ["O", 0.0022, 0.0767, 0.4599], ["Si", 0.5671, 0.4587, 0.7837], ["O", 0.0418, 0.0703, 0.7729], ["Si", 0.6981, 0.2225, 0.7594], ["O", 0.5465, 0.1872, 0.6825], ["O", 0.7588, 0.6541, 0.5827], ["O", 0.1955, 0.1658, 0.8234]]}, "structure_after_r2scan": {"lattice_angstrom": [[10.9, 0.0, 0.0], [0.0, 10.9, 0.0], [0.0, 0.0, 32.62]], "sites_fractional": [["Ga", 0.9722, 0.9885, 0.4119], ["Ga", 0.2581, 0.2801, 0.4211], ["Ga", 0.9777, 0.4709, 0.406], ["Ga", 0.2441, 0.7973, 0.4288], ["Ga", 0.4902, 0.9798, 0.4172], ["Ga", 0.7554, 0.259, 0.4217], ["Ga", 0.4606, 0.4938, 0.4108], ["Ga", 0.7661, 0.7635, 0.422], ["P", 0.1303, 0.3727, 0.3725], ["P", 0.3684, 0.1268, 0.381], ["P", 0.1219, 0.8803, 0.3759], ["P", 0.3637, 0.6435, 0.3751], ["P", 0.6228, 0.3797, 0.3809], ["P", 0.8593, 0.1286, 0.3742], ["P", 0.6295, 0.8685, 0.3761], ["P", 0.8737, 0.629, 0.3766], ["Ga", 0.9963, 0.2448, 0.3335], ["Ga", 0.2505, 0.0034, 0.3354], ["Ga", 0.0036, 0.7506, 0.3343], ["Ga", 0.2568, 0.5079, 0.3334], ["Ga", 0.4979, 0.2482, 0.3371], ["Ga", 0.7436, 0.996, 0.3335], ["Ga", 0.5018, 0.7472, 0.3344], ["Ga", 0.7468, 0.4994, 0.3351], ["P", 0.125, 0.125, 0.2924], ["P", 0.375, 0.375, 0.2924], ["P", 0.125, 0.625, 0.2924], ["P", 0.375, 0.875, 0.2924], ["P", 0.625, 0.125, 0.2924], ["P", 0.875, 0.375, 0.2924], ["P", 0.625, 0.625, 0.2924], ["P", 0.875, 0.875, 0.2924], ["Ga", 0.0, 0.0, 0.2506], ["Ga", 0.25, 0.25, 0.2506], ["Ga", 0.0, 0.5, 0.2506], ["Ga", 0.25, 0.75, 0.2506], ["Ga", 0.5, 0.0, 0.2506], ["Ga", 0.75, 0.25, 0.2506], ["Ga", 0.5, 0.5, 0.2506], ["Ga", 0.75, 0.75, 0.2506], ["P", 0.125, 0.375, 0.2088], ["P", 0.375, 0.125, 0.2088], ["P", 0.125, 0.875, 0.2088], ["P", 0.375, 0.625, 0.2088], ["P", 0.625, 0.375, 0.2088], ["P", 0.875, 0.125, 0.2088], ["P", 0.625, 0.875, 0.2088], ["P", 0.875, 0.625, 0.2088], ["Ga", 0.0, 0.25, 0.1671], ["Ga", 0.25, 0.0, 0.1671], ["Ga", 0.0, 0.75, 0.1671], ["Ga", 0.25, 0.5, 0.1671], ["Ga", 0.5, 0.25, 0.1671], ["Ga", 0.75, 0.0, 0.1671], ["Ga", 0.5, 0.75, 0.1671], ["Ga", 0.75, 0.5, 0.1671], ["P", 0.125, 0.125, 0.1253], ["P", 0.375, 0.375, 0.1253], ["P", 0.125, 0.625, 0.1253], ["P", 0.375, 0.875, 0.1253], ["P", 0.625, 0.125, 0.1253], ["P", 0.875, 0.375, 0.1253], ["P", 0.625, 0.625, 0.1253], ["P", 0.875, 0.875, 0.1253], ["Ga", 0.0016, 0.0059, 0.0823], ["Ga", 0.2405, 0.2554, 0.0801], ["Ga", 0.9993, 0.4987, 0.0822], ["Ga", 0.2536, 0.7467, 0.0859], ["Ga", 0.5027, 0.9953, 0.0824], ["Ga", 0.7585, 0.2458, 0.0844], ["Ga", 0.4975, 0.4984, 0.0854], ["Ga", 0.7496, 0.752, 0.0832], ["P", 0.1199, 0.3862, 0.0362], ["P", 0.3841, 0.1294, 0.038], ["P", 0.135, 0.8751, 0.0435], ["P", 0.361, 0.6112, 0.0445], ["P", 0.6268, 0.3716, 0.0482], ["P", 0.8864, 0.1349, 0.0371], ["P", 0.6214, 0.8619, 0.0368], ["P", 0.8741, 0.6312, 0.0412], ["Ga", 0.9637, 0.3071, 0.9904], ["Ga", 0.3021, 0.9556, 0.0093], ["Ga", 0.0137, 0.7482, 0.0018], ["Ga", 0.2284, 0.5449, 0.986], ["Ga", 0.5366, 0.242, 0.0], ["Ga", 0.7267, 0.029, 0.0077], ["Ga", 0.4913, 0.7034, 0.999], ["Ga", 0.7424, 0.497, 0.006], ["Hf", 0.8222, 0.1955, 0.8894], ["O", 0.7581, 0.2166, 0.4782], ["O", 0.6822, 0.6515, 0.4538], ["O", 0.0962, 0.3996, 0.68], ["O", 0.105, 0.9098, 0.5432], ["O", 0.8623, 0.4905, 0.7477], ["O", 0.6143, 0.1124, 0.7741], ["O", 0.9249, 0.0015, 0.6072], ["Si", 0.6129, 0.972, 0.7543], ["O", 0.2099, 0.0556, 0.8893], ["O", 0.6319, 0.5655, 0.7547], ["Si", 0.9002, 0.3927, 0.7828], ["O", 0.7129, 0.8988, 0.5835], ["Si", 0.1789, 0.9121, 0.8855], ["O", 0.3848, 0.5908, 0.9558], ["O", 0.0779, 0.4856, 0.8835], ["O", 0.8669, 0.0393, 0.9175], ["Hf", 0.3544, 0.8902, 0.7985], ["Si", 0.7855, 0.8237, 0.8093], ["Si", 0.7424, 0.7876, 0.5513], ["Si", 0.2794, 0.6399, 0.6848], ["O", 0.7506, 0.3643, 0.8839], ["O", 0.2287, 0.6418, 0.453], ["O", 0.4587, 0.6179, 0.4819], ["Si", 0.6545, 0.4716, 0.8742], ["Si", 0.9898, 0.1168, 0.5849], ["O", 0.1671, 0.8865, 0.8338], ["O", 0.8058, 0.7084, 0.7186], ["O", 0.9715, 0.1143, 0.5355], ["O", 0.4018, 0.8555, 0.9723], ["O", 0.821, 0.8303, 0.6513], ["Si", 0.2244, 0.8813, 0.5156], ["Si", 0.546, 0.5628, 0.6504], ["Si", 0.1556, 0.8516, 0.7269], ["O", 0.1845, 0.4158, 0.9528], ["Si", 0.6868, 0.7547, 0.8899], ["O", 0.9233, 0.8757, 0.8184], ["O", 0.6278, 0.987, 0.7057], ["O", 0.9355, 0.4729, 0.8222], ["O", 0.2886, 0.7443, 0.523], ["O", 0.0475, 0.8779, 0.904], ["O", 0.8734, 0.7932, 0.5297], ["O", 0.9261, 0.243, 0.6017], ["Si", 0.0481, 0.5164, 0.6501], ["Si", 0.681, 0.5347, 0.5729], ["O", 0.5458, 0.4359, 0.6771], ["Hf", 0.9629, 0.2467, 0.4873], ["Si", 0.2899, 0.5752, 0.7787], ["Si", 0.4845, 0.3239, 0.6999], ["O", 0.2624, 0.2748, 0.6364], ["O", 0.0668, 0.9503, 0.7043], ["O", 0.8917, 0.8639, 0.4425], ["O", 0.1536, 0.2994, 0.4755], ["Hf", 0.9594, 0.9336, 0.5023], ["O", 0.7067, 0.6113, 0.8792], ["Si", 0.5093, 0.0774, 0.8709], ["Si", 0.4093, 0.1132, 0.53], ["O", 0.282, 0.4875, 0.5138], ["Si", 0.4336, 0.8703, 0.9232], ["O", 0.3267, 0.7125, 0.7942], ["O", 0.6424, 0.1336, 0.9757], ["O", 0.2038, 0.3077, 0.5572], ["O", 0.6498, 0.1249, 0.8704], ["O", 0.4738, 0.0105, 0.9143], ["O", 0.0898, 0.781, 0.7649], ["O", 0.3704, 0.3874, 0.4392], ["Si", 0.7946, 0.947, 0.6208], ["Si", 0.4945, 0.4911, 0.9497], ["O", 0.5517, 0.7826, 0.9112], ["O", 0.1785, 0.5161, 0.8055], ["O", 0.1323, 0.115, 0.5991], ["O", 0.6223, 0.7669, 0.5222], ["O", 0.9416, 0.1795, 0.8423], ["Si", 0.0415, 0.1856, 0.806], ["O", 0.9473, 0.3692, 0.5326], ["Si", 0.1178, 0.0648, 0.7319], ["O", 0.4592, 0.9713, 0.8377], ["O", 0.7734, 0.9961, 0.5054], ["O", 0.8315, 0.394, 0.9751], ["Si", 0.1097, 0.3711, 0.9145], ["O", 0.6408, 0.5287, 0.5252], ["Si", 0.9158, 0.3781, 0.5804], ["O", 0.9917, 0.2831, 0.9276], ["O", 0.1731, 0.6, 0.6529], ["O", 0.1508, 0.8805, 0.4714], ["Si", 0.6718, 0.0895, 0.4897], ["Si", 0.0522, 0.8052, 0.8133], ["Si", 0.7756, 0.6115, 0.7535], ["O", 0.4671, 0.3575, 0.967], ["O", 0.9279, 0.6009, 0.6626], ["O", 0.779, 0.3012, 0.7857], ["O", 0.721, 0.0661, 0.6407], ["O", 0.7303, 0.9042, 0.7727], ["O", 0.3309, 0.9905, 0.519], ["O", 0.5623, 0.3348, 0.7494], ["Si", 0.2568, 0.3409, 0.5111], ["Si", 0.0634, 0.5346, 0.8381], ["O", 0.6708, 0.6351, 0.662], ["Si", 0.6566, 0.1119, 0.6814], ["O", 0.6894, 0.8299, 0.8465], ["O", 0.487, 0.8988, 0.7599], ["O", 0.1609, 0.1812, 0.7069], ["O", 0.1241, 0.6669, 0.972], ["Si", 0.2557, 0.1775, 0.8647], ["O", 0.5568, 0.1038, 0.5231], ["O", 0.0189, 0.3066, 0.7768], ["O", 0.3913, 0.8684, 0.4401], ["O", 0.2625, 0.5736, 0.7295], ["O", 0.3388, 0.3351, 0.7067], ["O", 0.4106, 0.4886, 0.7832], ["O", 0.0456, 0.6814, 0.8387], ["O", 0.9033, 0.3551, 0.4382], ["O", 0.8023, 0.6817, 0.7959], ["O", 0.807, 0.8034, 0.9135], ["O", 0.9307, 0.8777, 0.9757], ["Si", 0.9129, 0.9017, 0.928], ["O", 0.7755, 0.4278, 0.5871], ["O", 0.234, 0.9688, 0.7511], ["O", 0.2052, 0.2955, 0.8861], ["O", 0.3038, 0.839, 0.8984], ["O", 0.0142, 0.4642, 0.6057], ["O", 0.4041, 0.183, 0.8615], ["O", 0.3726, 0.1449, 0.5783], ["O", 0.5322, 0.4719, 0.9016], ["Si", 0.2444, 0.2089, 0.5917], ["O", 0.7405, 0.2005, 0.712], ["Si", 0.2094, 0.3015, 0.6813], ["O", 0.4159, 0.6283, 0.6649], ["O", 0.5571, 0.5285, 0.6025], ["Si", 0.3105, 0.6233, 0.4934], ["Si", 0.8082, 0.6924, 0.6689], ["Si", 0.6005, 0.6438, 0.4947], ["O", 0.2477, 0.7824, 0.6975], ["O", 0.6117, 0.4507, 0.8256], ["O", 0.6067, 0.0706, 0.4455], ["O", 0.3644, 0.2368, 0.505], ["O", 0.6046, 0.5729, 0.9752], ["O", 0.9953, 0.0837, 0.459], ["Si", 0.5544, 0.4687, 0.7815], ["O", 0.0276, 0.0804, 0.7703], ["Si", 0.6836, 0.2319, 0.7567], ["O", 0.5292, 0.1946, 0.6809], ["O", 0.7475, 0.6649, 0.5814], ["O", 0.1857, 0.1718, 0.8196]]}, "definitions": "The barrier for holes is the channel's valence edge less the insulator's, and that for electrons is the insulator's conduction edge less the channel's. By our own rule, the glass's valence edge passes over one filled level for every 20 anions, which in oxides usually puts it 0.2 to 0.7 eV under the highest, and with nitrogen can put it further. Its conduction edge passes over up to as many empty levels that are spread over fewer than ten atoms.", "run_times": ["r²SCAN and HSE06 on the channel's crystal in our DFT code (8 atoms): 15 s on 16 vCPUs (AMD EPYC).", "melt, quench and vibrations of the glass with PET-MAD, 6 runs (114 atoms): 2,569 to 2,647 s each on 4 vCPUs (AMD EPYC).", "r²SCAN relaxation of the glass in our DFT code, 6 runs (114 atoms): 123 to 323 s each on 16 vCPUs (AMD EPYC, Intel Xeon).", "levels of the glass in our DFT code, once with HSE06 and twice with dielectric-dependent PBE0, 6 runs (114 atoms): 223 to 369 s each on 16 vCPUs (AMD EPYC, Intel Xeon).", "melt and quench of the insulator on the channel with PET-MAD, 10 runs (232 atoms): 702 to 1,213 s each on 16 vCPUs (Intel Xeon).", "r²SCAN relaxation of the stack in our DFT code, 10 runs (232 atoms): 145 to 321 s each on 16 vCPUs (AMD EPYC, Intel Xeon)."]}